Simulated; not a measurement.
{"property": "how strain changes a point defect's energies", "host": "zinc-blende ZnTe", "formula": "ZnTe", "defect": "Al on a site of Zn paired with a vacancy of Zn", "symbol": "Al_Zn–v_Zn", "method": "Plane-wave PAW DFT, in a supercell of 256 sites with one k-point away from Γ, Gaussian smearing of 0.01 eV and no symmetry, at 0 K and without vibrations, dispersion or spin–orbit coupling. Each charge starts from its own lowest site, structure and spin, which a search of many sites, rebonded shapes and random moves had found in r²SCAN and HSE06, without strain and with an older build. HSE06 relaxed the atoms to 0.005 eV/Å without strain, and to 0.01 at each strain of the series. DD-r²SCAN and r²SCAN each moved the atoms again, without strain. Each method has its own lattice and elastic constants, and its cutoff's middle is 390 eV in HSE06, 450 eV in DD-r²SCAN and 450 eV in r²SCAN. DD-r²SCAN is a dielectric-dependent global hybrid on r²SCAN, whose 12.7% of exact exchange is the inverse of r²SCAN's optical permittivity. G₀W₀ gives only the slope of the host's gap, on r²SCAN's orbitals and lattice and among 6×6×6 k-points. Each relaxed cell was searched for lower electronic states, with an open shell's net spin held. A strained one starts from the unstrained structure and magnetic order, so another form may come lower under strain. Dipoles come from the stress less the perfect supercell's, averaged over the defect's own symmetry. Charged formation energies have Kumagai and Oba's correction, with r²SCAN's static permittivity and its slope in the strain. Their dipoles take the band edge's own slope, in place of the program's estimated offset.", "known_error": "Against measurements, and as a share of their mean size, HSE06 missed the volumes of 12 dopants in Si, Ge, GaAs and diamond by 20% on average, the pressure shifts of 16 levels in Si, Ge, GaAs and InP by 19%, and the traceless dipoles of 6 defects in Si and diamond by 26%, with every clear sign right. Most of those levels' shifts are largely the band's own. No other host was checked, and so no oxide or nitride.", "definitions": "Strain and stress are positive in tension. The conventional cell's a lies along x and its b in the plane of x and y, and tensors are listed as xx, yy, zz, yz, xz and xy. The elastic dipole is minus the formation energy's slope in the strain, with the atoms' chemical potentials fixed. The relaxation volume is that energy's slope in the pressure, where 1 Å³ is 6.24 meV/GPa. It's the crystal's change of volume at a fixed number of sites. An atom's listed neighbours are only its nearest, and may leave out bonds that are over about a tenth longer. So these volumes and the series leave out the new site that a vacancy's atom may take elsewhere, which its formation volume and enthalpy would include. A charged defect's values depend on where its electrons go, and have the Fermi level tied to the valence band's top unless they name the conduction band. Where a strain splits either edge, dipoles and slopes take its mean, while the series takes the highest valence state and the lowest conduction one. Under biaxial strain the crystal is a film on the named plane with a free face, and under uniaxial stress a bar along the named direction with free sides, both by linear elasticity. Slopes are for the printed orientation under each equivalent plane or direction. The series takes at each sign the one that lowers the energy most, as if the defect could turn. Each charge is oriented and turned by itself, so the difference of two charges' printed slopes needn't be a level's.", "notes": ["In r²SCAN the dipole of the charge 0 has other axes than in HSE06, so that state has turned or taken another distortion."], "host_crystal": {"space_group": "F-43m", "a_b_c_Å": {"HSE06": [6.146, 6.146, 6.146], "DD-r²SCAN": [6.111, 6.111, 6.111], "r²SCAN": [6.114, 6.114, 6.114]}, "volume_per_atom_Å3": {"HSE06": 29.02, "DD-r²SCAN": 28.53, "r²SCAN": 28.57}, "bulk_modulus_GPa": {"HSE06": 48, "DD-r²SCAN": 51, "r²SCAN": 50}, "elastic_constants_in_HSE06_GPa": {"C11": 69, "C12": 37, "C44": 32}, "band_gap_eV": {"HSE06": 2.16, "DD-r²SCAN": 2.5, "r²SCAN": 1.8}, "gap_under_pressure_meV_per_GPa": {"HSE06": 109.3, "DD-r²SCAN": 105.4, "r²SCAN": 101.0, "G₀W₀": 112.7}, "dipole_to_add_per_unit_charge_for_the_conduction_band_in_HSE06_eV": [5.2, 5.2, 5.2, 0.0, 0.0, 0.0]}, "states": [{"charge": 0, "net_spin_μB": 1, "structure_in_HSE06": {"point_group_within_0.04_Å": "1", "in_words": "One Al has 4 Te at 2.59 to 2.67 Å, and lies on a site of Zn, which in the perfect crystal has 4 neighbours at a mean 2.66 Å. A site of Zn, which in the perfect crystal has 4 neighbours at a mean 2.66 Å, is empty, with 4 Te at 2.46 to 2.63 Å from its middle. The largest moments, in μB, are 0.44 on Te.", "nearest_atoms_Å": ["Al 1.52 1.53 -0.04", "Te -2.91 -3.00 -1.37", "Te -2.93 -0.13 1.49", "Te -0.02 -0.06 -1.38", "Te -0.03 -3.08 1.55", "Te 3.09 3.09 -1.50", "Te 3.06 0.04 1.54", "Te 0.03 3.05 1.56"]}, "Bader_charges_and_volumes_in_HSE06": "Al +1.99 e and 8.6 Å³; the perfect host's Te -0.64 e and 41.0 Å³; the perfect host's Zn +0.64 e and 17.0 Å³", "elastic_dipole_eV": {"HSE06": [-4.2, -3.3, -3.8, 1.1, -1.8, 1.9], "DD-r²SCAN": [-4.2, -3.3, -3.6, 1.2, -1.9, 2.1], "r²SCAN": [-4.4, -4.4, -3.1, 0.0, 0.0, 3.0]}, "relaxation_volume_Å3": {"HSE06": -12.8, "DD-r²SCAN": -11.7, "r²SCAN": -12.8}, "slopes_of_the_formation_energy": {"meV_per_%_of_biaxial_strain": {"(0 0 1)": {"HSE06": 35, "DD-r²SCAN": 35, "r²SCAN": 53}, "(0 1 0)": {"HSE06": 45, "DD-r²SCAN": 43, "r²SCAN": 28}, "(1 0 0)": {"HSE06": 26, "DD-r²SCAN": 23, "r²SCAN": 28}}, "meV_per_%_of_strain_under_uniaxial_stress": {"[1 1 0]": {"HSE06": -2, "DD-r²SCAN": -3, "r²SCAN": -3}, "[1 -1 0]": {"HSE06": 37, "DD-r²SCAN": 38, "r²SCAN": 56}, "[1 0 -1]": {"HSE06": 3, "DD-r²SCAN": 2, "r²SCAN": 14}, "[0 1 1]": {"HSE06": 1, "DD-r²SCAN": -1, "r²SCAN": 14}, "[0 1 -1]": {"HSE06": 24, "DD-r²SCAN": 24, "r²SCAN": 14}, "[1 0 1]": {"HSE06": 41, "DD-r²SCAN": 41, "r²SCAN": 14}}}}, {"charge": -1, "net_spin_μB": 0, "structure_in_HSE06": {"point_group_within_0.04_Å": "m", "in_words": "One Al has 4 Te at 2.59 to 2.67 Å, and lies on a site of Zn, which in the perfect crystal has 4 neighbours at a mean 2.66 Å. A site of Zn, which in the perfect crystal has 4 neighbours at a mean 2.66 Å, is empty, with 4 Te at 2.48 to 2.54 Å from its middle.", "nearest_atoms_Å": ["Al 1.52 -1.52 0.03", "Te -0.10 2.97 -1.46", "Te -2.97 0.10 -1.46", "Te -2.96 2.96 1.41", "Te -0.04 0.04 1.40", "Te 0.02 -3.05 -1.55", "Te 3.05 -0.02 -1.55", "Te 3.09 -3.09 1.50"]}, "Bader_charges_and_volumes_in_HSE06": "Al +1.99 e and 8.7 Å³", "elastic_dipole_eV": {"HSE06": [-4.3, -4.3, -4.6, 0.0, 0.0, -0.3], "DD-r²SCAN": [-4.2, -4.2, -4.5, 0.0, 0.0, -0.2], "r²SCAN": [-4.1, -4.1, -4.4, 0.0, 0.0, -0.2]}, "relaxation_volume_Å3": {"HSE06": -14.8, "DD-r²SCAN": -13.4, "r²SCAN": -13.4}, "relaxation_volume_with_the_Fermi_level_at_the_conduction_band_Å3": {"HSE06": -32.3, "DD-r²SCAN": -30.3, "r²SCAN": -29.6}, "slopes_of_the_formation_energy": {"meV_per_%_of_biaxial_strain": {"(0 0 1)": {"HSE06": 36, "DD-r²SCAN": 35, "r²SCAN": 34}, "(0 1 0), (1 0 0)": {"HSE06": 43, "DD-r²SCAN": 41, "r²SCAN": 40}}, "meV_per_%_of_strain_under_uniaxial_stress": {"[1 1 0], [1 0 -1], [0 1 1], [0 1 -1], [1 0 1]": {"HSE06": 21, "DD-r²SCAN": 20, "r²SCAN": 20}, "[1 -1 0]": {"HSE06": 15, "DD-r²SCAN": 15, "r²SCAN": 15}}}}], "levels": [{"transition": "(0/-1)", "above_the_valence_band_eV": {"HSE06": 0.21, "DD-r²SCAN": 0.3, "r²SCAN": 0.1}, "growth_of_its_distance_from_the_valence_band_meV_per_GPa": {"HSE06": -13, "DD-r²SCAN": -11, "r²SCAN": -4}, "growth_of_its_distance_from_the_conduction_band_meV_per_GPa": {"HSE06": 122, "DD-r²SCAN": 116, "r²SCAN": 105}}], "agreement_of_the_methods": "Each of the defect's volumes and slopes has 3 methods. Of the 17 that aren't close to zero, they differ on the sign of 1 (the uniaxial slope for the charge 0 on [0 1 1]), and their range is a median 17% of the largest size. They agree on the order of the charges' volumes.", "series_in_HSE06": {"hydrostatic_pressure": {"volume_change_%": [-1.5, 0.0, 1.5], "pressure_GPa": [0.74, 0.0, -0.69], "band_gap_eV": [2.234, 2.156, 2.078], "charge_0": {"change_in_formation_energy_meV": [-65, 0, 48], "mean_distance_from_Al_to_its_4_nearest_Te_Å": [2.634, 2.643, 2.653], "mean_distance_from_an_empty_site_of_Zn_to_its_neighbours_Å": [2.474, 2.523, 2.577]}, "charge_-1": {"change_in_formation_energy_meV": [-73, 0, 60], "mean_distance_from_Al_to_its_4_nearest_Te_Å": [2.635, 2.644, 2.654], "mean_distance_from_an_empty_site_of_Zn_to_its_neighbours_Å": [2.459, 2.498, 2.538]}, "(0/-1)_above_the_valence_band_eV": [0.206, 0.214, 0.225]}, "biaxial_strain_on_(0 0 1)_unless_another_is_named": {"strain_%": [-2.0, -1.0, 0.0, 1.0, 2.0], "stress_GPa": [-1.41, -0.68, 0.0, 0.64, 1.24], "volume_change_per_unit_strain": 0.93, "band_gap_eV": [2.187, 2.174, 2.156, 2.055, 1.957], "rise_of_the_valence_top_beyond_its_mean_slope_meV": [60, 29, 0, 51, 98], "what_spin–orbit_coupling_would_add_to_that_rise_meV": [3, 2, 0, -24, -44], "charge_0": {"plane": ["(0 1 0)", "(0 1 0)", null, "(1 0 0)", "(1 0 0)"], "change_in_formation_energy_meV": [-163, -70, 0, 18, 23], "mean_distance_from_Al_to_its_4_nearest_Te_Å": [2.629, 2.636, 2.643, 2.65, 2.656], "mean_distance_from_an_empty_site_of_Zn_to_its_neighbours_Å": [2.46, 2.484, 2.523, 2.548, 2.575]}, "charge_-1": {"plane": ["(0 1 0)", "(0 1 0)", null, "(0 0 1)", "(0 0 1)"], "change_in_formation_energy_meV": [-165, -76, 0, -20, -46], "mean_distance_from_Al_to_its_4_nearest_Te_Å": [2.632, 2.638, 2.644, 2.649, 2.654], "mean_distance_from_an_empty_site_of_Zn_to_its_neighbours_Å": [2.453, 2.475, 2.498, 2.525, 2.552]}, "(0/-1)_above_the_valence_band_eV": [0.212, 0.207, 0.214, 0.176, 0.145]}, "uniaxial_stress_along_[1 1 0]_unless_another_is_named": {"strain_%": [-1.0, 0.0, 1.0], "stress_GPa": [-0.66, 0.0, 0.64], "volume_change_per_unit_strain": 0.46, "band_gap_eV": [2.129, 2.156, 2.106], "rise_of_the_valence_top_beyond_its_mean_slope_meV": [48, 0, 25], "what_spin–orbit_coupling_would_add_to_that_rise_meV": [-22, 0, -2], "charge_0": {"direction": ["[1 0 1]", null, "[1 1 0]"], "change_in_formation_energy_meV": [-62, 0, -5], "mean_distance_from_Al_to_its_4_nearest_Te_Å": [2.639, 2.643, 2.645], "mean_distance_from_an_empty_site_of_Zn_to_its_neighbours_Å": [2.495, 2.523, 2.538]}, "charge_-1": {"direction": ["[0 1 -1]", null, "[1 -1 0]"], "change_in_formation_energy_meV": [-72, 0, -12], "mean_distance_from_Al_to_its_4_nearest_Te_Å": [2.641, 2.644, 2.646], "mean_distance_from_an_empty_site_of_Zn_to_its_neighbours_Å": [2.486, 2.498, 2.513]}, "(0/-1)_above_the_valence_band_eV": [0.204, 0.214, 0.207]}}, "run_times": ["HSE06 relaxation and search for lower states of the perfect supercell, in the DFT code (256 atoms): 110 s on one H100.", "HSE06 relaxation and search for lower states, in the DFT code, 2 runs (255 atoms): 127 to 195 s each on one H100.", "HSE06 relaxations and searches for lower states under strain of the perfect supercell, in the DFT code, 8 runs (256 atoms): 214 to 430 s each on one H100.", "HSE06 relaxations and searches for lower states under strain, in the DFT code, 2 runs (255 atoms): 911 to 1,040 s each on one H100.", "DD-r²SCAN relaxation and search for lower states of the perfect supercell, in the DFT code (256 atoms): 155 s on one H100.", "DD-r²SCAN relaxation and search for lower states, in the DFT code, 2 runs (255 atoms): 161 to 200 s each on one H100.", "r²SCAN relaxation and search for lower states of the perfect supercell, in the DFT code (256 atoms): 494 s on 32 vCPUs (AMD EPYC).", "r²SCAN relaxation and search for lower states, in the DFT code, 2 runs (255 atoms): 711 to 2,017 s each on 32 vCPUs (AMD EPYC 9755)."]}